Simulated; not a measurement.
{"material": "amorphous SiO₂/largely crystalline HfO₂ with an oxide layer of 50% B and 50% P", "family": "dipole layers between amorphous silica and largely crystalline hafnia", "design": {"dopant": "P", "codopant": "B", "share": 50}, "added_cations_1e14_per_cm2": {"B": 3.63, "P": 3.63}, "method": "Learned potentials made this structure. NEP89 quenched the two films, and PET-MAD relaxed them, and then, with every mass set to 25 u, melted the middle of the stack at 5000 K, held it at 3200 K for 4.5 ps, cooled it to 1400 K in 9 ps and then to 100 K, and relaxed it. r²SCAN at 500 eV (PAW, Γ point, dipole correction) then relaxed it for up to 12 steps, towards 0.12 eV/Å. Atoms tagged 0 stayed where the potentials put them, and those tagged 2 moved as one body. The undoped stacks' and crystalline oxides' values were calculated beforehand in the DFT code, with the same PAW files. A threshold shift is the vacuum step of a blank, which is the same stack with a layer of HfO₂, less this stack's. In trials with P alone, no chain of bonds joined the silica to the hafnia in 3 of 16 cells. The shift of such a cell is that of two separate faces with the oxide between them, and not of a bonded gate stack.", "check_against_measurements": "This method missed its check: for six elements, differences between mean shifts were 0.32 V off, where 0.25 was allowed and predicting no change gives 0.44. That supports a large change's direction, and not its size. The other quantities are unchecked. No measured shift was compared for B. No measured shift was compared for P.", "limits": "There is no silicon channel, gate metal or fixed charge, and the layer was put at the interface by hand. The potentials have no explicit long-range electrostatics. PET-MAD's energies favour large dipoles more than r²SCAN's do, so it probably exaggerates differences between layers. The slab's free faces can set its gap. The melt's height is fixed by an assumed volume for each oxide, which the added thickness mostly repeats.", "note": "This is one small glass. Its step scatters from glass to glass by 0.6 to 1.2 V, depending on the layer, so only the mean of many is a prediction. A state's shares are as the DFT code divides it among the atoms, and another division would give other shares.", "zero_of_the_shifts": "The blank only adds HfO₂ to HfO₂, which should shift nothing, yet its vacuum step lies 0.26 ± 0.05 V from that of the stack with no layer, for an unknown cause. So the zero of these shifts is unsure by about that much, and those from the blank were mostly more negative than the measured ones.", "threshold_shift_of_all_cells_V": {"mean": -0.343, "standard_error": 0.113, "cells": 126, "mean_from_the_stack_with_no_layer": -0.078}, "r2SCAN": {"vacuum_step_hafnia_less_silica_eV": -0.503, "slab_gap_eV": 2.77, "highest_filled_state_shares": {"O": 0.92, "Si": 0.08, "Hf": 0.0, "B": 0.0, "P": 0.0}, "lowest_empty_state_shares": {"O": 0.37, "Si": 0.0, "Hf": 0.6, "B": 0.01, "P": 0.01}, "threshold_shift_V": -1.056, "largest_force_left_eV_per_angstrom": 0.111, "dopants": {"B": {"effective_coordination_number": 2.96, "oxygen_bond_angstrom": 1.366, "share_of_its_oxygens_on_Si": 0.3, "share_of_its_oxygens_on_Hf": 0.5}, "P": {"effective_coordination_number": 3.98, "oxygen_bond_angstrom": 1.535, "share_of_its_oxygens_on_Si": 0.19, "share_of_its_oxygens_on_Hf": 0.75}}, "Si_O_Si_bridges": 44, "oxygens_on_one_Si": 8, "O_O_bonds": 0}, "structure_from_the_learned_potentials": {"cell_angstrom": [10.5, 10.5, 30.0], "elements": "O O Si O O O O Si Si O O Si O O O Si O O Si Si Si O O Si O O O Si O O Si Si O O O O O Si Si O O O Si Si O O Si O O Si O O O O O O O O O Si O Si Si O O O O Si Si O O Si O Hf O Hf O Hf Hf O O Hf Hf O O O O Hf O O O O O O O Hf O Hf O Hf O Hf O O Hf O O Hf O O O Hf O Hf O O O O O Hf O O O Hf O O O O Hf Hf O Hf Hf Hf O O O Hf O O O O O Hf O O O O O B O O O O B O B O O P O P P B O O O P", "tags": "011101000101001110010010000011001100010010101110111010100001101011110111112211121121222211222112111112122111222222221111121112121221121222211222111111111111111111111111", "positions_angstrom": [[2.293, 9.936, 7.411], [7.676, 0.57, 10.374], [5.546, 7.912, 12.228], [3.34, 4.97, 11.226], [10.026, 10.475, 7.616], [9.458, 8.388, 11.579], [7.614, 9.796, 6.307], [3.198, 8.731, 6.816], [0.568, 2.601, 8.884], [2.88, 3.674, 17.227], [9.346, 1.275, 5.519], [3.713, 1.274, 11.268], [1.461, 1.271, 8.892], [9.196, 4.045, 5.65], [5.865, 2.226, 14.635], [7.167, 6.742, 9.675], [9.242, 8.485, 14.138], [6.15, 9.936, 8.463], [1.002, 10.329, 8.31], [7.513, 4.422, 11.61], [3.392, 6.002, 7.693], [3.493, 7.612, 7.969], [8.312, 5.054, 12.892], [0.441, 7.893, 6.016], [5.853, 1.203, 6.501], [0.282, 7.858, 7.658], [1.754, 5.787, 7.759], [6.083, 5.442, 6.958], [8.419, 7.795, 9.311], [4.889, 0.408, 10.583], [0.398, 6.431, 8.468], [9.341, 2.633, 6.44], [7.828, 5.402, 10.364], [3.638, 2.583, 10.318], [2.081, 8.043, 5.744], [0.166, 2.857, 7.342], [4.703, 9.292, 6.335], [3.067, 4.03, 9.92], [6.062, 10.117, 6.846], [10.09, 9.16, 5.435], [4.13, 4.169, 13.639], [6.029, 2.026, 8.962], [4.552, 5.044, 12.318], [9.2, 10.286, 6.211], [0.405, 9.447, 9.639], [1.472, 3.788, 9.562], [0.88, 0.478, 12.36], [9.614, 5.577, 7.872], [9.935, 0.946, 11.794], [4.434, 2.637, 13.992], [9.691, 2.367, 9.679], [6.267, 6.156, 8.401], [4.874, 6.521, 12.789], [4.55, 5.86, 6.491], [2.182, 0.714, 11.462], [10.116, 6.56, 5.504], [7.469, 5.895, 6.185], [5.995, 3.833, 6.962], [8.076, 2.392, 7.419], [6.191, 0.565, 9.648], [4.63, 9.135, 12.385], [9.087, 5.544, 6.296], [8.815, 1.658, 10.822], [3.85, 4.76, 8.662], [0.872, 9.477, 12.932], [3.562, 2.374, 15.404], [6.216, 7.488, 10.759], [9.852, 8.226, 10.026], [6.465, 2.39, 7.444], [8.025, 2.882, 11.521], [0.286, 6.843, 9.994], [10.319, 8.266, 12.92], [6.403, 4.439, 20.955], [8.196, 0.123, 20.355], [4.638, 0.537, 22.556], [8.13, 1.799, 24.134], [7.686, 10.408, 13.836], [9.986, 6.152, 19.57], [2.811, 3.079, 19.223], [6.376, 2.95, 24.563], [10.395, 5.791, 17.636], [7.725, 8.064, 17.657], [9.876, 4.385, 23.032], [0.997, 1.397, 13.77], [4.637, 5.787, 22.55], [9.883, 0.509, 24.509], [1.126, 0.542, 22.551], [4.632, 7.047, 24.132], [1.218, 2.628, 15.866], [4.084, 7.394, 20.119], [9.885, 8.2, 24.562], [8.133, 8.515, 22.748], [4.634, 8.514, 22.743], [8.602, 9.952, 18.329], [6.767, 1.745, 20.21], [4.63, 1.799, 24.135], [6.356, 9.865, 20.9], [4.779, 5.648, 20.459], [1.097, 9.957, 18.762], [5.334, 2.07, 16.838], [4.25, 10.073, 19.049], [1.127, 1.8, 24.133], [7.42, 8.762, 15.688], [1.126, 3.266, 22.742], [1.129, 7.05, 24.128], [2.548, 9.746, 20.945], [9.782, 1.01, 15.717], [10.355, 9.954, 17.316], [6.386, 0.509, 24.506], [4.629, 3.261, 22.74], [2.879, 5.757, 24.494], [9.882, 9.637, 23.035], [8.125, 5.793, 22.551], [2.878, 4.38, 23.029], [8.127, 3.266, 22.744], [1.121, 5.79, 22.548], [8.416, 7.283, 19.336], [1.117, 2.192, 19.048], [1.431, 0.085, 15.97], [7.792, 1.591, 14.944], [3.144, 4.549, 20.556], [2.88, 8.197, 24.56], [3.023, 1.703, 20.677], [4.928, 0.86, 20.46], [9.684, 4.545, 20.751], [6.38, 5.757, 24.508], [6.084, 3.99, 16.717], [6.38, 8.199, 24.565], [2.57, 8.429, 19.488], [6.385, 9.632, 23.037], [8.138, 0.542, 22.553], [1.034, 0.73, 20.453], [8.06, 3.356, 20.353], [6.378, 4.384, 23.034], [7.18, 1.466, 16.778], [9.877, 2.951, 24.562], [2.88, 0.508, 24.502], [8.131, 7.047, 24.136], [2.879, 2.949, 24.56], [1.081, 7.199, 19.766], [9.364, 1.775, 20.295], [1.132, 8.517, 22.738], [9.876, 5.758, 24.504], [2.883, 9.633, 23.035], [4.629, 2.202, 18.711], [3.353, 8.517, 17.481], [0.709, 6.703, 15.547], [4.721, 0.066, 16.655], [6.936, 8.051, 13.266], [2.539, 2.968, 16.177], [9.957, 9.848, 20.933], [5.588, 5.494, 18.6], [5.852, 8.64, 17.868], [9.918, 8.036, 16.988], [0.289, 6.146, 14.37], [0.492, 6.833, 13.199], [9.039, 4.397, 13.848], [7.812, 4.25, 18.537], [5.905, 4.321, 11.77], [0.766, 1.259, 15.281], [10.155, 4.95, 14.415], [4.557, 9.437, 17.662], [7.737, 8.919, 14.219], [0.033, 6.761, 16.732], [4.106, 1.675, 12.786], [8.683, 3.171, 14.297], [7.355, 6.154, 16.966], [6.712, 4.971, 17.699]]}, "structure_after_r2SCAN": {"cell_angstrom": [10.5, 10.5, 30.0], "elements": "O O Si O O O O Si Si O O Si O O O Si O O Si Si Si O O Si O O O Si O O Si Si O O O O O Si Si O O O Si Si O O Si O O Si O O O O O O O O O Si O Si Si O O O O Si Si O O Si O Hf O Hf O Hf Hf O O Hf Hf O O O O Hf O O O O O O O Hf O Hf O Hf O Hf O O Hf O O Hf O O O Hf O Hf O O O O O Hf O O O Hf O O O O Hf Hf O Hf Hf Hf O O O Hf O O O O O Hf O O O O O B O O O O B O B O O P O P P B O O O P", "tags": "011101000101001110010010000011001100010010101110111010100001101011110111112211121121222211222112111112122111222222221111121112121221121222211222111111111111111111111111", "positions_angstrom": [[2.293, 9.936, 7.411], [7.64, 0.585, 10.392], [5.575, 7.954, 12.252], [3.327, 5.048, 11.189], [10.026, 10.475, 7.616], [9.454, 8.363, 11.599], [7.614, 9.796, 6.307], [3.198, 8.731, 6.816], [0.568, 2.601, 8.884], [2.921, 3.474, 17.23], [9.346, 1.275, 5.519], [3.699, 1.295, 11.282], [1.461, 1.271, 8.892], [9.196, 4.045, 5.65], [5.739, 2.403, 14.727], [7.176, 6.738, 9.686], [9.208, 8.794, 14.146], [6.15, 9.936, 8.463], [1.002, 10.329, 8.31], [7.474, 4.427, 11.609], [3.392, 6.002, 7.693], [3.493, 7.612, 7.969], [8.194, 5.095, 12.913], [0.441, 7.893, 6.016], [5.853, 1.203, 6.501], [0.282, 7.858, 7.658], [1.754, 5.787, 7.759], [6.083, 5.442, 6.958], [8.432, 7.786, 9.314], [4.816, 0.416, 10.519], [0.398, 6.431, 8.468], [9.341, 2.633, 6.44], [7.823, 5.38, 10.349], [3.619, 2.62, 10.35], [2.081, 8.043, 5.744], [0.166, 2.857, 7.342], [4.703, 9.292, 6.335], [3.054, 4.056, 9.926], [6.062, 10.117, 6.846], [10.09, 9.16, 5.435], [4.037, 4.212, 13.581], [6.029, 2.026, 8.962], [4.532, 5.091, 12.295], [9.2, 10.286, 6.211], [0.403, 9.44, 9.637], [1.464, 3.796, 9.557], [0.835, 0.487, 12.399], [9.614, 5.577, 7.872], [9.892, 0.911, 11.795], [4.348, 2.691, 13.974], [9.695, 2.348, 9.686], [6.267, 6.156, 8.401], [4.91, 6.546, 12.788], [4.55, 5.86, 6.491], [2.146, 0.813, 11.54], [10.116, 6.56, 5.504], [7.469, 5.895, 6.185], [5.995, 3.833, 6.962], [8.076, 2.392, 7.419], [6.161, 0.564, 9.653], [4.691, 9.19, 12.385], [9.087, 5.544, 6.296], [8.795, 1.664, 10.831], [3.85, 4.76, 8.662], [0.9, 9.458, 12.889], [3.355, 2.372, 15.262], [6.263, 7.49, 10.79], [9.857, 8.217, 10.048], [6.465, 2.39, 7.444], [8.03, 2.907, 11.522], [0.294, 6.836, 9.995], [10.259, 8.328, 12.98], [6.272, 4.688, 21.123], [8.06, 0.352, 20.531], [4.496, 0.783, 22.727], [7.988, 2.045, 24.306], [7.452, 10.535, 13.965], [9.821, 6.421, 19.82], [2.735, 3.255, 19.356], [6.234, 3.196, 24.734], [10.253, 5.972, 17.91], [7.551, 8.247, 17.797], [9.734, 4.631, 23.203], [0.821, 1.368, 13.841], [4.495, 6.033, 22.721], [9.74, 0.755, 24.68], [0.984, 0.788, 22.722], [4.49, 7.293, 24.303], [1.074, 2.639, 15.927], [3.931, 7.623, 20.287], [9.743, 8.446, 24.733], [7.991, 8.761, 22.919], [4.492, 8.76, 22.914], [8.446, 10.148, 18.481], [6.635, 1.967, 20.462], [4.488, 2.045, 24.306], [6.22, 10.07, 21.057], [4.64, 5.883, 20.63], [0.95, 10.219, 18.926], [5.079, 2.293, 16.955], [4.116, 10.265, 19.202], [0.985, 2.046, 24.304], [7.405, 8.822, 15.762], [0.984, 3.512, 22.913], [0.987, 7.296, 24.299], [2.42, 9.996, 21.114], [9.604, 1.092, 15.809], [10.197, 10.109, 17.505], [6.244, 0.755, 24.677], [4.487, 3.507, 22.911], [2.737, 6.003, 24.665], [9.74, 9.883, 23.206], [7.983, 6.039, 22.722], [2.736, 4.626, 23.2], [7.985, 3.512, 22.915], [0.979, 6.036, 22.719], [8.214, 7.487, 19.492], [1.005, 2.456, 19.217], [1.243, 0.109, 16.064], [7.599, 1.7, 15.109], [3.025, 4.767, 20.655], [2.738, 8.443, 24.731], [2.907, 1.941, 20.828], [4.806, 1.057, 20.625], [9.522, 4.778, 20.932], [6.238, 6.003, 24.679], [5.9, 4.183, 16.844], [6.238, 8.445, 24.736], [2.43, 8.674, 19.668], [6.243, 9.878, 23.208], [7.996, 0.788, 22.724], [0.879, 0.994, 20.622], [7.906, 3.585, 20.519], [6.236, 4.63, 23.205], [6.93, 1.634, 16.917], [9.735, 3.197, 24.733], [2.738, 0.754, 24.673], [7.989, 7.293, 24.307], [2.736, 3.195, 24.731], [0.913, 7.48, 19.951], [9.24, 1.997, 20.444], [0.99, 8.763, 22.909], [9.734, 6.004, 24.675], [2.741, 9.879, 23.206], [4.577, 2.37, 18.89], [3.168, 8.722, 17.646], [0.506, 6.824, 15.767], [4.445, 0.299, 16.793], [6.952, 8.102, 13.336], [2.425, 2.901, 16.146], [9.815, 10.085, 21.1], [5.37, 5.656, 18.745], [5.686, 8.886, 17.898], [9.772, 8.197, 17.199], [0.016, 6.275, 14.618], [0.298, 6.88, 13.414], [8.803, 4.502, 13.984], [7.596, 4.417, 18.691], [5.862, 4.324, 11.741], [0.589, 1.268, 15.353], [9.75, 5.162, 14.726], [4.363, 9.655, 17.793], [7.664, 9.046, 14.29], [-0.134, 6.91, 16.972], [4.188, 1.693, 12.765], [8.492, 3.247, 14.38], [7.157, 6.342, 17.145], [6.509, 5.147, 17.853]]}, "run_times": ["melt and quench of 2 cells with the learned potential PET-MAD, 64 runs (168 atoms): 2,124 to 6,098 s each on 4 vCPUs (AMD EPYC, Intel Xeon).", "r²SCAN relaxation, 128 runs (168 atoms): 118 to 1,279 s each on 16 vCPUs (AMD EPYC, Intel Xeon).", "HSE06 single point, 4 runs (168 atoms): 417 to 1,063 s each on 16 vCPUs (AMD EPYC, Intel Xeon)."]}